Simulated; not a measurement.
{"property": "capture of carriers at a defect's level", "host": "wurtzite ZnO", "formula": "ZnO", "space_group": "P6_3mc", "defect": "Te on a site of O", "symbol": "Te_O", "level": "(+4/+3)", "series": ["Capture at the levels of Te_O in wurtzite ZnO", "Capture at the (+4/+3) level of Te_O in wurtzite ZnO, alone and with a neighbouring defect", "Capture at the (+4/+3) level of defects on a site of O in wurtzite ZnO", "Capture at the (+4/+3) level of Te on an anion's site, in several hosts"], "method": "Every value is calculated by DFT, and not measured, in our plane-wave PAW DFT code. Each is under its method's name: the screened hybrid HSE06; DD-r²SCAN, which is r²SCAN with a share of 1/ε∞ = 0.229 of unscreened exact exchange; the middle-range hybrid HISS; or plain r²SCAN, whose gap is too narrow. The cell has 140 sites, on r²SCAN's lattice, with one mean-value k-point and smooth cutoffs centred on 510 eV (HSE06 and HISS) and 540 eV (DD-r²SCAN and r²SCAN). Each charge's start came from a search of many sites, shapes and spins in r²SCAN and HSE06. HSE06 relaxed those starts. To find two states that a downhill path joins, one charge's structure is then given the other charge and relaxed. Each method relaxed both states at those spins, and followed each along the line through the minima, with closed shells kept unpolarised. Lower electronic states were searched for at both minima's structures, and not at the other points. The points take a looser SCF tolerance than the default, which moved a test's energy by under 0.2 meV. Where the carrier leaves its orbital on the defect, the difference of the two curves is extended as a straight line. Levels have Kumagai and Oba's correction (Phys. Rev. B 89, 195205), and count from that method's own band edges. The ions beyond the cell are added, as a second vibration that a point charge displaces, to the relaxation energies, Huang–Rhys factors, light, barriers and cross-sections. Cross-sections follow Alkauskas, Yan and Van de Walle (Phys. Rev. B 90, 075202), on each method's anharmonic curves. All take HSE06's electron–phonon coupling with the bands within 26 meV of the edge, uncorrected for the cell's charge, and a point charge's Sommerfeld factor at HSE06's harmonic mean mass. That analysis is by our own code. There is no spin–orbit coupling, dispersion term, vibrational entropy or narrowing of the gap by vibrations.", "lab_check": {"result": "This kind missed most of the marks that were set before it was compared with measurements. Only its levels passed. The figures are HSE06's, mostly for Si, Ge and GaN, and no gate oxide or silicon nitride was checked.", "levels": "Passed in HSE06 and DD-r²SCAN, and missed in the other two. 55 of 57 were found, and missed by 0.13 eV on average (10% of the gap), and by up to 0.67. DD-r²SCAN's missed by 0.13, HISS's by 0.18 and r²SCAN's by 0.28. Differences within a host missed by 0.14 eV, which is 90% of their mean size, though those over 0.2 eV had the right sign in 93% of pairs. The only three in oxides (Ga₂O₃ and ZnO) were all about 0.4 eV too shallow (34 to 71% of their depth). HSE06's gaps of GaN and AlN are 8% too narrow, and the other hybrids' 5 to 16% too wide. Oxides' gaps may be further off.", "relaxation_energies": "Missed. 20 were too large by 0.17 eV on average (53% of the measured mean), as an offset and not a factor, and the other hybrids' were larger still. In GaN about 0.07 eV of that comes from how the measured ones are defined. Changes within a host were good to 28%, and those over 0.1 eV had the right sign in 96% of pairs. Ten phonon energies were 37% too low, largely as they leave out the ions beyond the cell.", "light": "Missed. All 16 energies were too low, by 0.45 eV on average (17%; DD-r²SCAN's missed by 12% and HISS's by 11%) and by up to 1.3 in ZnO, though changes over 0.2 eV within a host all had the right sign. Ten widths in GaN were within 11% on average, but their order was unreliable.", "cross_sections": "Missed badly. 30 of 44 got a value. The 16 that release under three times their relaxation energy were off by a median factor of 10, and by up to 10⁵. The other 14 were off by a median factor of about 6,000, and by up to 10¹⁰ or more, nearly all too low, as were all 7 at attractive centres.", "barriers": "Missed. The cross-sections' own had a value for only 11, which missed by 0.02 eV on average, or as much as their size. Of the 16 classical barriers on the curves, 8 were under 0.1 eV, and the rest were 0.12 to 2.3 eV. So a high barrier or a small cross-section here doesn't show that the real capture is slow."}, "known_error": "A random sample, of 69 levels of 25 defects, was repeated in HSE06 in a cell about twice as large, at one k-point. In gaps over 2 eV the levels moved by 0.3% of the gap on average, the relaxation energies by 1.5% of their mean and the barriers by 5% of theirs. In narrower gaps those were 1.3%, 7% and 27%, the last mostly in a few cases. Cross-sections typically moved under twofold, but at worst by over 10⁵ (in Ge). By the later, fuller set of those repeats, about one in nine distances between the minima, and one in seven Huang–Rhys factors, moved by 10% or more. Searching 26 crossings in all coordinates changed their barriers by about 20% of their mean, and lowered 5 by over 0.1 eV. In a small cell, VASP's HSE06 repeated 172 sums of the two relaxation energies to 0.3% of their mean in the wider gaps, and to 0.5% in the narrower. In one more it ended in another electronic state, and was 55% higher. A barrier that rests on an extended curve is rough. Searching 47 defects again, with three times the random moves, found a state that was over 0.1 eV lower at 5 of their 154 stable charges (3%), all in oxides.", "definitions": "Q is the mass-weighted distance along the straight line from the higher charge's minimum (x = 0) to the lower's (x = 1). A charge's relaxation energy is its energy at the other's structure above its own minimum. Its phonon energy is from the cell's curvature along Q about that minimum, and its Huang–Rhys factor counts the phonons in its relaxation. A barrier on the curves is the least classical energy at which the two states meet, with the carrier at its band's edge. Tunnelling or a crossing off the line can make a real activation energy far lower, and a repulsive centre's field adds to it. Marcus's is (released − λ)²/4λ, for the mean relaxation energy λ, where the two are within twofold. A capture is inverted if it releases more than the final charge's relaxation energy. Light's energies are vertical ones, between the level and that band's edge. They're given where they lie in the gap and both charges keep the carrier on the defect, and don't show that it glows. A width is at half height, for a Gaussian. It takes one vibration along the line for all those in the cell, and so is narrower than they would give wherever soft and stiff ones both take part. A cross-section is for direct capture by many phonons alone, into one final structure, and is the coefficient over √(3kT/m), with the density-of-states mass. It leaves out capture through excited or hydrogen-like states, other vibrations, Auger capture and light, so a real one can be far larger. The carrier is taken to be in its band, though many oxides trap holes by themselves. A host's atom between the sites, with an empty site beside it, has sometimes just swung aside by about 1 Å, with its bonds whole. A small v is a vacancy.", "notes_with_values_in_HSE06_unless_they_name_another_method": ["Some of these results are doubtful; see the notes after them."], "band_gap_eV": {"HSE06": 2.54, "DD-r²SCAN": 3.35, "HISS": 3.46, "r²SCAN": 1.26}, "level_above_valence_band_eV": {"HSE06": 0.47, "DD-r²SCAN": 0.8, "HISS": 0.95, "r²SCAN": -0.6}, "distance_between_the_minima_u½Å": {"HSE06": 8.95, "DD-r²SCAN": 9.0, "HISS": 8.96, "r²SCAN": 8.53}, "longest_move_of_an_atom_Å": {"HSE06": 0.79, "DD-r²SCAN": 0.8, "HISS": 0.81, "r²SCAN": 0.81}, "part_of_each_relaxation_energy_from_ions_beyond_the_cell_eV": 0.21, "states": [{"charge": 4, "net_spin_μB": 0, "structure_in_HSE06": "One Zn lies between the sites, with 4 O at 1.90 to 2.04 Å, 1 Zn at 2.61 Å and 1 Te at 2.68 Å. One Te lies 0.72 Å from a 4-fold site of O, with 2 O at 1.98 Å and 4 Zn at 2.68 to 2.85 Å. A 4-fold site of Zn is empty, 1.34 Å from the Zn and 1.35 Å from the Te. Those two atoms are 2.68 Å apart. Of the host's other atoms, these have drawn apart: O–Zn from 1.98 to 3.32 Å and Zn–O from 1.98 to 3.32 Å.", "relaxation_is_a_rough_one_from_an_extended_curve_in": "r²SCAN", "relaxation_energy_eV": {"HSE06": 1.81, "DD-r²SCAN": 1.93, "HISS": 2.19, "r²SCAN": 1.31}, "phonon_energy_meV": {"HSE06": 37, "DD-r²SCAN": 38, "HISS": 40, "r²SCAN": 34}, "Huang_Rhys_factor": {"HSE06": 46.0, "DD-r²SCAN": 48.0, "HISS": 52.0, "r²SCAN": 36.0}}, {"charge": 3, "net_spin_μB": 1, "structure_in_HSE06": "One Zn lies between the sites, with 4 O at 1.90 to 2.05 Å, 2 Zn at 2.64 to 2.65 Å and 1 Te at 2.73 Å. One Te lies 0.53 Å from a 4-fold site of O, with 1 O at 1.99 Å and 4 Zn at 2.63 to 2.76 Å. A 4-fold site of Zn is empty, 1.11 Å from the Zn and 1.62 Å from the Te. Those two atoms are 2.73 Å apart. Of the host's other atoms, these have drawn apart: Zn–O from 1.98 to 3.24 Å.", "relaxation_energy_eV": {"HSE06": 1.25, "DD-r²SCAN": 1.37, "HISS": 1.43, "r²SCAN": 1.21}, "phonon_energy_meV": {"HSE06": 25, "DD-r²SCAN": 26, "HISS": 26, "r²SCAN": 25}, "Huang_Rhys_factor": {"HSE06": 45.0, "DD-r²SCAN": 48.0, "HISS": 50.0, "r²SCAN": 42.0}}], "electron_capture": {"reaction": "Te_O(+4) + e⁻ → Te_O(+3)", "centre": "attractive", "energy_released_eV": {"HSE06": 2.07, "DD-r²SCAN": 2.55, "HISS": 2.51, "r²SCAN": 1.86}, "barrier_rests_on_an_extended_curve_in": "HSE06, DD-r²SCAN and r²SCAN", "Marcus's_barrier_eV": {"HSE06": 0.05, "DD-r²SCAN": 0.12, "HISS": 0.07, "r²SCAN": 0.07}, "emitted_light_eV": {"HSE06": 0.82, "DD-r²SCAN": 1.18, "HISS": 1.08, "r²SCAN": 0.65}, "its_width_at_0_K_eV": {"HSE06": 0.34, "DD-r²SCAN": 0.35, "HISS": 0.36, "r²SCAN": 0.33}, "doubts_on_the_cross_section": "In HSE06, DD-r²SCAN, HISS and r²SCAN the curves cross close to the minimum at which the coupling was taken, where a coupling that is linear in the move vanishes, so the cross-section may be off tenfold or more, mostly by being too small. An attractive centre often captures much faster through its hydrogen-like states.", "direct_multiphonon_cross_section_at_300_K_cm²": {"HSE06": 7e-19, "DD-r²SCAN": 1.3e-21, "HISS": 8e-21, "r²SCAN": 7.8e-18}, "its_range_among_the_hybrids_in_decades": 2.7, "in_HSE06": {"coupling_eV_per_u½Å": 0.015, "coupling_taken_at": "Te_O(+4)", "Sommerfeld_factor_at_300_K": 36.0, "coefficient_at_300_K_cm³_per_s": 1.6e-11, "cross_section_cm²": {"150 K": 4.2e-19, "450 K": 1.7e-18}, "its_activation_energy_near_300_K_eV": 0.04}}, "hole_capture": {"reaction": "Te_O(+3) + h⁺ → Te_O(+4)", "centre": "repulsive", "energy_released_eV": {"HSE06": 0.47, "DD-r²SCAN": 0.8, "HISS": 0.95, "r²SCAN": -0.6}, "Marcus's_barrier_eV": {"HSE06": 0.18, "DD-r²SCAN": 0.11, "HISS": 0.1, "r²SCAN": 0.69}, "absorbed_light_that_frees_the_carrier_eV": {"HSE06": 1.72, "DD-r²SCAN": 2.17, "HISS": 2.38, "r²SCAN": 0.61}, "doubts_on_the_cross_section": "In r²SCAN the curves cross close to the minimum at which the coupling was taken, where a coupling that is linear in the move vanishes, so the cross-section may be off tenfold or more, mostly by being too small. A point charge overstates the repulsion of so heavy or weakly screened a carrier.", "direct_multiphonon_cross_section_at_300_K_cm²": {"HSE06": "under 1e-24", "DD-r²SCAN": "under 1e-24", "HISS": "under 1e-24", "r²SCAN": "under 1e-24"}, "in_HSE06": {"coupling_eV_per_u½Å": 0.011, "coupling_taken_at": "Te_O(+4)", "Sommerfeld_factor_at_300_K": 6.5e-08}}, "agreement_between_methods": {"the_level_lies": {"in the gap's lower half": "HSE06, DD-r²SCAN and HISS", "outside the gap": "r²SCAN"}, "the_lower_barrier_on_the_curves_is": {"neither, within 0.05 eV or both too high": "HSE06", "the hole's": "DD-r²SCAN and HISS", "the electron's": "r²SCAN"}, "the_electron's_capture_is": {"inverted": "HSE06, DD-r²SCAN, HISS and r²SCAN"}, "the_hole's_capture_is": {"not inverted": "HSE06, DD-r²SCAN, HISS and r²SCAN"}, "range_of_λ_among_the_hybrids_as_percent_of_its_mean": 17}, "atoms_in_HSE06": {"orbital_that_takes_the_carrier": "By Löwdin's projections at x = 0.43 and one k-point, which can make like atoms differ, it has 52% on Te1 (mostly p), 18% on O1 (mostly p) and 5% on O5 (mostly p), and 3% on the half of the atoms that is furthest from the defect.", "bonds_and_near_distances_that_change_most_Å_from_+4_to_+3": ["O1–Zn3 3.315 → 2.038", "O1–Te1 1.980 → 3.155", "Zn3–O6 2.340 → 3.045", "Zn3–Zn4 2.756 → 3.063", "Zn1–Zn3 2.872 → 2.645", "Zn2–Te1 2.808 → 2.627"], "columns": "atom | place at x = 0, in Å from the defect's middle | move to x = 1, in Å | moments at x = 0 and 1, in μB | Bader charges likewise", "nearest_atoms": ["Te1 | 0.00 0.23 1.32 | 0.31 -0.13 0.24 | 0.00 0.53 | 1.14 0.59", "Zn1 | 0.00 -0.18 -1.32 | -0.15 0.00 0.22 | 0.00 0.02 | 1.28 1.26", "O1 | -1.32 0.73 -0.07 | -0.35 0.19 -0.68 | 0.00 0.05 | -1.21 -1.28", "O2 | 1.32 0.74 -0.07 | 0.00 0.01 0.04 | 0.00 0.04 | -1.21 -1.20", "O3 | 0.00 -0.07 -3.22 | -0.05 0.00 0.10 | 0.00 0.00 | -1.29 -1.31", "O4 | 0.00 -2.05 -0.90 | -0.01 -0.01 0.05 | 0.00 0.01 | -1.29 -1.29", "Zn2 | 2.07 1.28 2.91 | 0.10 0.04 0.05 | 0.00 0.05 | 1.23 1.21", "Zn3 | -1.69 0.94 -3.35 | -0.12 0.07 0.57 | 0.00 0.00 | 1.28 1.30", "O5 | 3.16 -0.03 2.04 | 0.07 0.01 -0.01 | 0.00 0.10 | -1.28 -1.26", "O6 | -1.65 0.90 -5.69 | -0.01 0.00 -0.13 | 0.00 0.00 | -1.31 -1.30", "Zn4 | -1.63 2.89 -5.31 | 0.00 -0.09 0.04 | 0.00 0.00 | 1.31 1.32"]}, "curves_in_HSE06": {"columns": "x | Q in u½Å | the cell's energy in eV above its own minimum, of Te_O(+4) | of Te_O(+3). Brackets mark a point that the curve leaves out, as one charge's electrons are changing their state there or before it, and a dash one that wasn't obtained.", "points": ["-0.33 | -2.97 | 2.673 | –", "-0.27 | -2.39 | 1.457 | –", "-0.19 | -1.72 | 0.630 | (2.073)", "-0.14 | -1.25 | 0.298 | (1.672)", "0.00 | 0.00 | 0.000 | 1.044", "0.14 | 1.28 | 0.170 | 0.733", "0.29 | 2.56 | 0.513 | 0.540", "0.43 | 3.84 | 0.881 | 0.404", "0.57 | 5.12 | 1.194 | 0.295", "0.71 | 6.39 | 1.414 | 0.183", "0.86 | 7.67 | 1.535 | 0.067", "1.00 | 8.95 | 1.604 | 0.000", "1.23 | 11.02 | (2.168) | 0.478", "1.25 | 11.21 | (2.299) | 0.606", "1.34 | 12.02 | (3.163) | 1.458", "1.42 | 12.69 | (4.406) | 2.697"]}, "host_crystal": {"primitive_cell_Å": ["3.2354 0.0000 0.0000", "-1.6177 2.8020 0.0000", "0.0000 0.0000 5.2115"], "supercell_matrix": [[2, 4, -1], [1, -3, -1], [-4, -3, -1]], "nearest_image_Å": 12.4, "means_over_directions_in_r²SCAN": {"optical_permittivity": 4.36, "static_permittivity": 9.08, "mean_longitudinal_optical_phonon_meV": 70}, "masses_of_one_band_and_valley_in_HSE06": {"electron": {"density_of_states": 0.25, "harmonic_mean": 0.25}, "hole": {"density_of_states": 1.7, "harmonic_mean": 0.7}}}, "notes_on_the_results": {"notes_with_values_in_HSE06_unless_they_name_another_method": ["The search for starts, in HSE06 or r²SCAN, met a state well under its own lowest Te_O(+4), at this charge or another, in which the host had rearranged further or another defect had formed. That state wasn't taken as a start.", "At the other charge's structure Te_O(+4) has a lower electronic state than the one whose values are given: by 0.31 eV in HSE06 (net spin 2 μB), 0.45 eV in DD-r²SCAN (net spin 2 μB) and 0.44 eV in HISS (net spin 2 μB).", "This Te_O(+3) lies 0.02 eV above the lowest that was found at that charge. The level between the two charges' lowest states is at 0.45 eV from the valence band's edge.", "Te_O(+3) is never the lowest charge (a negative U), by at least 0.22 eV: +4 and +2 are equal at 0.23 eV from the valence band's edge.", "In HSE06, DD-r²SCAN, HISS and r²SCAN the charge correction of Te_O(+4) is large or fits poorly, so the level is less sure.", "In HSE06, DD-r²SCAN, HISS and r²SCAN an atom moves by over 0.6 Å, so one straight vibration describes the change only roughly.", "In r²SCAN the level lies outside the gap, so one of the two charges would give up its carrier to a band."]}, "run_times": ["HSE06 relaxation and search for lower electronic states in our DFT code, 3 runs (140 atoms): 19 to 47 s each on one H100.", "HSE06 in our DFT code: both charges' relaxations, the points of both curves, and the searches for lower electronic states (140 atoms): 309 s on one H100.", "HSE06 relaxation of the perfect supercell, and band edges in the primitive cell, in our DFT code (140 atoms): 13 s on one H200.", "HSE06 electron–phonon couplings with the band edges in our DFT code (140 atoms): 48 s on one H100.", "DD-r²SCAN in our DFT code: both charges' relaxations, the points of both curves, and the searches for lower electronic states (140 atoms): 350 s on one H100.", "DD-r²SCAN relaxation of the perfect supercell, and band edges in the primitive cell, in our DFT code (140 atoms): 17 s on one H200.", "HISS in our DFT code: both charges' relaxations, the points of both curves, and the searches for lower electronic states (140 atoms): 309 s on one H100.", "HISS relaxation of the perfect supercell, and band edges in the primitive cell, in our DFT code (140 atoms): 26 s on one H200.", "r²SCAN in our DFT code: both charges' relaxations, the points of both curves, and the searches for lower electronic states (140 atoms): 885 s on 32 vCPUs (AMD EPYC 9755).", "r²SCAN relaxation of the perfect supercell, and band edges in the primitive cell, in our DFT code (140 atoms): 12 s on 32 vCPUs (AMD EPYC)."]}